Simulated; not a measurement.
{"formula": "LuPdAs", "space_group": "P-62m", "property": "band gap", "method": {"name": "HSE06, without phonons or spin–orbit coupling", "program": "dft", "known_error": "In our tests HSE06 closed several narrow gaps, of up to 0.3 eV, and an optical one of 0.75 eV. A zero can also be false where the real crystal has a lower symmetry."}, "caution": "The crystal's structure or ground state is in some doubt; see the notes after the results.", "structure": {"cell": {"a": 6.979, "c": 3.921}, "sites": [["Lu", "3f", 0.4028, 0, 0], ["Pd", "3g", 0.7333, 0, 0.5], ["As", "1a", 0, 0, 0], ["As", "2d", "1/3", "2/3", 0.5]], "relaxed_in": "r²SCAN", "starting_structure": "a calculated one from the Open Quantum Materials Database"}, "values": {"band_gap_eV": 0.0}, "ground_state": {"method": "r²SCAN", "program": "dft", "energy_above_hull_meV_per_atom": 27, "band_gap_eV": 0.0, "magnetic_order": "none"}, "notes_on_the_results": {"notes": ["The valence and conduction bands overlap, by at least 0.19 eV.", "The remaining notes are on the crystal's structure and ground state.", "Another structure of this formula, one built by analogy with a form of TmPdAs, in space group Pnma, lies 12 meV per atom below the crystal."]}, "run_times": {"this_property": ["HSE06 single point with band energies (9 atoms, 112 k-points, bands at 8 k-points): 3.0 min on 16 vCPUs (AMD EPYC)."]}}